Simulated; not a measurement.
{"formula": "Mo2BC", "space_group": "Cmcm", "property": "the elastic constants, and the bulk, shear and Young's moduli", "method": {"name": "small strains, starting from the crystal as relaxed in SCAN", "program": "VASP 6.6.1", "run_in": "SCAN", "as_run": ["VASP strained the relaxed crystal, in SCAN."], "in_general": "The cell is strained slightly along each independent direction, its atoms are relaxed, and the elastic constants are read from the stresses, in the ground state's own method and magnetic order. The moduli are Hill's means for a dense polycrystal at 0 K. They say how a perfect crystal gives at first, and nothing of when it yields or breaks. Our DFT code, VASP or ABINIT gives the forces and stresses, and our own scripts fit the constants to them. Outside our DFT code they also relax the atoms, and they correct VASP's stress for its cutoff."}, "notes": ["VASP strained the relaxed crystal, in SCAN."], "structure": {"cell": {"a": 3.088, "b": 17.417, "c": 3.055}, "sites": [["Mo", "4c", 0, 0.0722, 0.25], ["Mo", "4c", 0, 0.3154, 0.25], ["B", "4c", 0, 0.472, 0.25], ["C", "4c", 0, 0.1917, 0.25]], "relaxed_in": "SCAN", "starting_structure": "a calculated one from the Materials Project"}, "values": {"bulk_modulus_in_GPa": 339, "shear_modulus_in_GPa": 194, "Young's_modulus_in_GPa": 490}, "notes_on_the_results": {"notes": ["Elastic constants in GPa (atoms relaxed under strains of about 2%, x along a and y in the plane of a and b): C₁₁ = 566, C₁₂ = 219, C₁₃ = 223, C₂₂ = 581, C₂₃ = 212, C₃₃ = 599, C₄₄ = 172, C₅₅ = 266, C₆₆ = 183.", "A polycrystal, by Hill's mean: bulk modulus 339 GPa, shear modulus 194 GPa, Young's modulus 490 GPa, Poisson's ratio 0.26."]}, "run_times": {"this_calculation": ["The learned potential PET-OMat, finite-difference Hessian to precondition DFT's relaxation, 6 runs (8 atoms): 8 to 9 s each on 4 vCPUs (Intel Xeon), summing to 53 s.", "VASP, SCAN relaxation in a fixed cell for the elastic constants, 6 runs (8 atoms, 22×22×22 k-mesh): from 2.0 h (4 steps) to 3.2 h (5 steps) on 32 vCPUs, summing to 15 h.", "Together these used 492 vCPU-hours."]}}